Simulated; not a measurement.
{"formula": "LiCdSb", "space_group": "F-43m", "property": "phonon spectrum", "method": {"name": "harmonic phonons by finite displacements in r²SCAN+rVV10", "program": "The DFT code for the forces and phonopy 4.13 for the interpolation, with our own scripts for the force constants and sums", "known_error": "In our tests of r²SCAN on insulators without moments, the highest optical frequency at Γ, without any longitudinal shift, was typically 1.3% from the measured one (91 crystals) and the entropy at 298 K 1.2% (62), with nine in ten within about 6 and 4%, but one soft polar mode was 30% too low."}, "notes": ["The force constants are from frozen waves at 8 distinct wavevectors, on a superlattice that is at least 18 Å across.", "The LO–TO splitting is from Born charges and ε∞ found by perturbation theory with r²SCAN.", "The optical frequencies at Γ are without the shift of the longitudinal modes.", "The sums over the modes are given whether or not the crystal survives to each temperature, and leave out anharmonicity and thermal expansion.", "An instability between the calculated wavevectors could be missed, as could a weak one to a uniform strain.", "The Debye temperature is that of a Debye spectrum with the same mean frequency, and can lie far from the usual one, which rests on the sound waves.", "The dispersion's lines are in the reciprocal axes of the conventional cell, and run from Γ up to the wave that doubles the primitive cell. A point with * is interpolated, which is least sure for the lowest branches, and can make a real mode imaginary. At ζ = 0 the longitudinal modes have their shift for that direction.", "The values leave out spin–orbit coupling.", "The remaining notes are on the crystal's structure and ground state.", "Without spin–orbit coupling, a narrow gap in r²SCAN+rVV10 of a compound of Sb, Te, Hg or Tl can be too wide as well as too narrow.", "With spin–orbit coupling a gap in r²SCAN+rVV10 is usually too narrow, so it needn't be nearer the real one than the gap without."], "structure": {"cell": {"a": 6.648}, "sites": [["Li", "4a", 0, 0, 0], ["Cd", "4b", 0.5, 0.5, 0.5], ["Sb", "4c", 0.25, 0.25, 0.25]], "relaxed_in": "r²SCAN+rVV10", "starting_structure": "a calculated one from the Open Quantum Materials Database"}, "values": {"has_imaginary_modes": false, "highest_frequency_cm-1": 283, "optical_frequencies_at_gamma_cm-1": [131, 131, 131, 245, 245, 245], "highest_longitudinal_frequency_at_gamma_cm-1": 271, "frequencies_at_zone_boundary_cm-1": {"L": [34, 34, 94, 132, 132, 139, 245, 245, 280], "X": [47, 47, 103, 126, 126, 133, 246, 246, 283]}, "dispersion_cm-1": {"(ζ, 0, 0)": {"ζ = 0": [0, 0, 0, 131, 131, 147, 245, 245, 271], "ζ = 1/4*": [27, 27, 45, 129, 129, 145, 245, 245, 272], "ζ = 1/2": [42, 42, 79, 129, 129, 139, 243, 243, 276], "ζ = 3/4*": [46, 46, 98, 128, 128, 134, 244, 244, 281], "ζ = 1": [47, 47, 103, 126, 126, 133, 246, 246, 283]}, "(ζ, ζ, 0)": {"ζ = 0": [0, 0, 0, 131, 131, 147, 245, 245, 271], "ζ = 1/4*": [30, 38, 61, 131, 131, 141, 243, 247, 271], "ζ = 1/2": [46, 58, 88, 125, 129, 141, 243, 249, 265], "ζ = 3/4*": [48, 61, 101, 116, 127, 145, 246, 246, 270], "ζ = 1": [47, 47, 103, 126, 126, 133, 246, 246, 283]}, "(ζ, ζ, ζ)": {"ζ = 0": [0, 0, 0, 131, 131, 147, 245, 245, 271], "ζ = 1/8*": [20, 20, 43, 131, 131, 145, 244, 244, 272], "ζ = 1/4": [32, 32, 75, 131, 131, 138, 244, 244, 275], "ζ = 3/8*": [34, 34, 90, 132, 132, 137, 244, 244, 279], "ζ = 1/2": [34, 34, 94, 132, 132, 139, 245, 245, 280]}}, "density_of_states": {"bin_width_cm-1": 20, "percent_of_modes": [0, 4, 16, 3, 9, 3, 24, 6, 0, 0, 0, 0, 22, 11, 0]}, "mean_frequency_cm-1": 149, "mean_frequency_by_element_cm-1": {"Li": 246, "Cd": 90, "Sb": 110}, "debye_temperature_of_the_mean_frequency_K": 286, "widest_gap_cm-1": 96, "branch_groups": [{"branches": 3, "range_cm-1": [0, 103], "kinetic_energy_percent": {"Cd": 63, "Sb": 35}}, {"branches": 3, "range_cm-1": [112, 147], "kinetic_energy_percent": {"Sb": 61, "Cd": 35}}, {"branches": 2, "range_cm-1": [243, 253], "kinetic_energy_percent": {"Li": 94}}, {"branches": 1, "range_cm-1": [260, 283], "kinetic_energy_percent": {"Li": 95}}], "zero_point_energy_meV_per_atom": 27.7, "vibrational_free_energy_meV_per_atom": {"50 K": 27, "100 K": 21, "200 K": -3, "298 K": -37, "600 K": -187, "1000 K": -444}, "vibrational_entropy_J_per_K_mol_atoms": {"50 K": 6.2, "100 K": 15.3, "200 K": 29.2, "298 K": 38.3, "600 K": 55.3, "1000 K": 67.9}, "isochoric_heat_capacity_J_per_K_mol_atoms": {"50 K": 9.5, "100 K": 17.0, "200 K": 22.2, "298 K": 23.6, "600 K": 24.6, "1000 K": 24.8}, "isochoric_specific_heat_at_298_K_J_per_g_K": 0.294, "mean_on_site_force_constant_N_per_m": {"Li": 25, "Cd": 65, "Sb": 104}, "rms_displacement_along_one_axis_at_298_K_Å": {"Li": 0.161, "Cd": 0.126, "Sb": 0.108}, "rms_displacement_along_one_axis_at_0_K_Å": {"Li": 0.102, "Cd": 0.046, "Sb": 0.04}}, "ground_state": {"method": "r²SCAN+rVV10", "program": "dft", "energy_above_hull_meV_per_atom": 0, "magnetic_order": "none"}, "notes_on_the_results": {"notes": ["The zone's boundary is listed only where a wave doubles the cell. The softest mode there has 51% of its kinetic energy on Cd and 47% on Sb, and moves the atoms mostly across the wavevector."]}, "run_times": {"this_property": ["r²SCAN+rVV10 single point (3 atoms, 1,024 k-points): 7 s on 4 vCPUs (AMD EPYC).", "r²SCAN+rVV10 single point, 23 runs: from 8 s (3 atoms, 1,024 k-points) to 41 s (12 atoms, 256 k-points) on 16 vCPUs, summing to 8.5 min.", "r²SCAN DFPT permittivity and Born charges with their ground state (3 atoms, 7×7×7 k-mesh, further k-points of its own for the field's response): 22 s on 4 vCPUs (AMD EPYC).", "phonopy, phonon spectrum and thermal properties from given force constants (3 atoms): 1 s on 4 vCPUs (Intel Xeon).", "phonopy, phonon density of states from given force constants (3 atoms): 1 s on 4 vCPUs (Intel Xeon).", "phonopy, phonon dispersion from given force constants (3 atoms): 1 s on 4 vCPUs (Intel Xeon).", "Together these used 2.3 vCPU-hours."]}}